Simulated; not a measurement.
{"material": "bilayer ZrSeS", "family": "van der Waals bilayers", "design": {"layer": "ZrSeS"}, "joint": "bilayer ZrSeS", "method": "Two layers in vacuum, at 0 K, with their atoms and lattice relaxed in r²SCAN+rVV10 (PAW, 500 eV, and 700 eV for the lattice). They are also pressed up to 1.2 Å closer and relaxed again, and the lower minimum is kept. Stiffnesses are those between the layers' centres of mass, with each plane of atoms free to move as a whole, and that for shear is the mean of two directions. The parted layers keep the joint's lattice. Where a crystal has two unlike gaps that alternate, only one is calculated. Band gaps are found on a k-mesh, where any spin–orbit shift is r²SCAN's, and any shift to HSE06 is interpolated from a mesh that may be coarser. Energies and forces have no spin–orbit coupling or dipole correction. No other stacking, magnetic order or charge-density wave is sought.", "check_against_measurements": {"summary": "Against the shear modes of few-layer graphene, hBN and 18 stacks of chalcogenides, measured by Raman scattering or pump and probe, the mean shear stiffness was 38% off in a change between two of them, and it met the check's bar only without Bi₂Te₃ (Zhao et al., 2014), which had been set aside beforehand. It was too low in every case, and by 26 to 62% in the tellurides, among them MnBi₂Te₄ (Bartram et al., 2022), the only magnet or ternary, and one crystal's softer direction was threefold off (Froehlicher et al., 2017). Against breathing modes the normal stiffness was too low in 17 of 20 crystals, and most of its error is from Bi₂Te₃ and MnBi₂Te₄, whose measurements others contradict. The gap was 0.15 Å wider on average than 26 bulk crystals' (Crystallography Open Database), or 0.08 Å without the four whose outermost atoms are pnictogens. The work of separation missed its bar, and at 0.19 J/m² off in a change did no better than predicting none.", "properties": {"shear stiffness": {"bar": "met", "least_change_taken_as_resolved": "40%"}, "normal stiffness": {"bar": "missed, with an error in a change of 76% on all 20 crystals, against a bar of 28%, and 104% for predicting no change", "least_change_taken_as_resolved": "80%"}, "gap between the layers": {"bar": "missed, with an error in a change of 0.33 Å, against a bar of 0.15, and 0.64 for predicting no change", "least_change_taken_as_resolved": "0.35 Å"}}, "failed": {"work of separation": "an error in a change of 0.19 J/m², against a bar of 0.10 and 0.19 for predicting no change"}}, "start": "The layers began as they lie in a library's structure of the crystal, which a learned potential had relaxed. The library doesn't list that structure as measured. Their gap began at 3.24 Å. Once relaxed, they were pressed 1.2 Å closer and relaxed again, which led to the same energy, within 0.002 J/m².", "spins": "The calculation has no spin polarisation.", "k_mesh": [17, 17], "values": {"normal_stiffness_GPa_per_nm": 59.2, "breathing_mode_per_cm": 34.6, "breathing_mode_share_of_rigid_motion": 1.0, "shear_stiffness_GPa_per_nm": 16.3, "shear_modes_per_cm": [18.2, 18.2], "gap_between_outermost_nuclei_angstrom": 3.041, "nearest_atoms": "S–Se", "nearest_distance_angstrom": 3.73, "work_of_separation_J_per_m2": 0.278, "rigid_pull_angstrom_and_J_per_m2": [[-0.364, 0.0603], [-0.184, 0.0127], [-0.004, 0.0], [0.176, 0.0078], [0.356, 0.0264], [0.536, 0.0499], [0.716, 0.0747], [0.896, 0.0986], [1.076, 0.1205]], "one_layer_as_it_lies_in_the_joint": {"method": "HSE06 plus r²SCAN's spin–orbit shift", "band_gap_eV": 1.38}, "bilayer": {"method": "HSE06 plus r²SCAN's spin–orbit shift", "band_gap_eV": 1.31}}, "structure_before_relaxing": {"lattice_angstrom": [[3.75, 0.0, 0.0], [-1.875, 3.2476, 0.0], [0.0, 0.0, 25.92]], "symbols": ["Zr", "Se", "S", "Zr", "Se", "S"], "positions_angstrom": [[0.0, 0.0, 9.96], [1.875, 1.083, 8.344], [0.0, 2.165, 11.341], [0.0, 0.0, 16.194], [1.875, 1.083, 14.579], [0.0, 2.165, 17.576]], "layer": [0, 0, 0, 1, 1, 1]}, "structure": {"lattice_angstrom": [[3.7326, 0.0, 0.0], [-1.8663, 3.2326, 0.0], [0.0, 0.0, 25.92]], "symbols": ["Zr", "Se", "S", "Zr", "Se", "S"], "positions_angstrom": [[0.0, 0.0, 10.054], [1.866, 1.078, 8.435], [0.0, 2.155, 11.442], [0.0, 0.0, 16.102], [1.866, 1.078, 14.483], [0.0, 2.155, 17.489]], "layer": [0, 0, 0, 1, 1, 1]}, "run_times": ["r²SCAN+rVV10 relaxation of the lattice in the DFT code, 2 runs (6 atoms): 104 to 172 s each on 4 vCPUs (AMD EPYC).", "r²SCAN+rVV10 relaxation, 3 runs (3 to 6 atoms): 13 to 40 s each on 4 vCPUs (AMD EPYC).", "r²SCAN+rVV10 single points, 6 runs (6 atoms): 60 to 506 s each on 4 vCPUs (AMD EPYC).", "r²SCAN+rVV10 band edges, 4 runs (3 to 6 atoms): 6 to 20 s each on 16 vCPUs (AMD EPYC, Intel Xeon).", "r²SCAN spin–orbit band edges, 2 runs (3 to 6 atoms): 8 to 23 s each on 16 vCPUs (AMD EPYC).", "HSE06 band edges, 2 runs (3 to 6 atoms): 8 to 19 s each on 16 vCPUs (AMD EPYC)."]}